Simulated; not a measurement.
{"formula": "NiTeO4", "space_group": "P2/m", "property": "effective masses", "method": {"name": "r²SCAN+U+rVV10 without spin–orbit coupling or phonons, as the bare bands' conductivity masses, averaged over each edge's carriers at 300 K", "program": "The DFT code and BoltzTraP2 26.3.1"}, "notes": ["The layers lie in the bc plane.", "A carrier's mass is the harmonic mean over directions.", "The distance to the next band is the least at one k-point, among the states within 0.1 eV of the edge.", "The moments are held in their order, which a real crystal may have lost at 300 K. Another order, even of nearly the same energy, can halve or double a heavy mass.", "Values are capped at 50 mₑ. A heavier mass is only rough, and the interpolation's noise can make it far too light.", "These masses can depend strongly on the U, and with the same U two codes differed by a quarter in one of our tests. Real carriers in such a crystal may hop as small polarons, which are left out.", "The remaining notes are on the crystal's structure and ground state.", "In our tests on oxides of divalent Mn or Ni, the gap in r²SCAN with a U was mostly too narrow, by up to 1.8 eV.", "r²SCAN+U+rVV10 can choose the wrong magnetic order, or give one to a crystal that really has none."], "caution": "Some of these results are doubtful; see the notes after them.", "structure": {"cell": {"a": 4.706, "b": 3.061, "c": 5.292, "beta": 110.82}, "sites": [["Ni", "1a", 0, 0, 0], ["Te", "1f", 0, 0.5, 0.5], ["O", "2m", 0.2397, 0, 0.7201], ["O", "2n", 0.2062, 0.5, 0.2553]], "relaxed_in": "r²SCAN+U+rVV10 (U = 2.4 eV on Ni)", "starting_structure": "a calculated one from the Alexandria database"}, "values": {"electron_mass_mₑ": 0.49, "electron_masses_by_direction_mₑ": {"along b": 0.39, "at 16° from [10−1]": 0.52, "at 9° from [101]": 0.63}, "electron_mass_within_layers_mₑ": 0.46, "electron_density_of_states_mass_mₑ": 0.49, "effective_density_of_conduction_states_at_300_K_per_cm3": 8.6e+18, "distance_to_the_next_conduction_band_of_its_spin_eV": 1.2, "hole_mass_mₑ": 3.1, "hole_masses_by_direction_mₑ": {"along b": 1.1, "at 3° from [101]": "over 50", "at 11° from [10−1]": "over 50"}, "hole_mass_within_layers_mₑ": 2.1, "hole_density_of_states_mass_mₑ": 8.1, "effective_density_of_valence_states_at_300_K_per_cm3": 5.8e+20, "distance_to_the_next_valence_band_of_its_spin_eV": 0.38}, "ground_state": {"method": "r²SCAN+U+rVV10", "program": "dft", "energy_above_hull_meV_per_atom": 159, "magnetic_order": "antiferromagnetic"}, "notes_on_the_results": {"notes": ["Holes: 1.06 mₑ along b, 50 at 3° from [101] and 570 at 11° from [10−1], with a harmonic mean of 3.10. Within the layers the mass runs from 1.06 mₑ along b to 99 along c, with a harmonic mean of 2.09, or 2.07 with the heavier counted as 50. Their density-of-states mass, with all bands and valleys, is 8.10 mₑ. At the edge's own wavevector, the next band of its spin lies 0.54 eV lower. Among the states within 0.1 eV of the edge, that vertical distance falls to about 0.38 eV.", "The gap of these bands, 1.52 eV, is well under HSE06's, 2.60, but HSE06 can overstate the gaps of such compounds, so either may be the nearer.", "The magnetic cell is twice as large as the crystal's primitive cell. That folds the bands, so the next band can be the same one, brought from another wavevector.", "The remaining notes are on the crystal's structure and ground state.", "The crystal lies 159 meV per atom above another structure of this formula, one from the Materials Project in space group P2_1/c."], "on_the_method": {"known_error": "We have no test on magnets or on bands as narrow as its holes', whose masses depend strongly on the functional and the U, and whose real carriers often hop as small polarons."}}, "run_times": {"this_property": ["r²SCAN+U+rVV10 single point with band energies, 5 runs (12 atoms, 252 k-points, spin-polarised): from 13 s (bands at 116 k-points) to 21 s (bands at 320 k-points) on 16 vCPUs (AMD EPYC), summing to 92 s.", "BoltzTraP2, band interpolation and Boltzmann transport (12 atoms, 6 bands, 631 irreducible k-points): 12 s on 4 vCPUs (AMD EPYC).", "Together these used 25 vCPU-minutes."]}}